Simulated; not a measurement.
{"formula": "Cu3Sn", "space_group": "P6_3/mmc", "property": "barrier to an atom's migration", "of": {"atom": "Cu", "mechanism": "vacancy", "path": "the easiest that leads in all three directions"}, "method": {"name": "r²SCAN in a supercell, on paths from nudged elastic bands in the learned potential PET-MAD", "program": "The DFT code, with UPET 0.3.1 and ASE 3.30 for the paths", "known_error": "For vacancies in eight pure metals in our tests, plain r²SCAN missed measured barriers by 0.12 eV on average."}, "notes": ["The barrier is the least energy, above the lowest form of one isolated vacancy, at which the hops that were found join into one network in three directions. The energy to make the vacancy, its binding to other defects, and zero-point motion are left out.", "The supercell has 48 atoms and repeats every 9.5 Å, with the crystal's lattice held. The vacancy is neutral, since the crystal is a metal.", "The potential's own figures, the neighbours at the saddle and the size corrections come from structures that the learned potential PET-MAD relaxed and DFT didn't. The potential was trained on r²SCAN.", "Each energy has its own size correction, for the strain between the defect and its periodic copies, which the potential finds in a cell of 288 atoms.", "The search follows a limited number of forms and hops, and can miss a lower path.", "Fixed settings of the search for hops, unless a run says otherwise: BFGS relaxes the defect's forms to 0.015 eV/Å or for 150 steps, whichever comes first. Each hop is first relaxed halfway along, in up to 5 of the roomiest ways past the atoms in between. Only hops that may bear on a barrier, and a few more, get a band, by one of those ways. Another way gets one only if its middle lies below that band's top, so a lower way can be missed. A band starts with 5 to 9 images between its ends, and has springs of 1 eV/Å² and the improved tangent. FIRE moves it to 0.3 eV/Å or for 25 steps, and then, with its top image climbing and looser limits for the others, to 0.04 eV/Å or for 80 steps. A band that passes a resting place is split there. A top image that hasn't settled is then moved on its own, by BFGS. A hop is given up if its ends relax to other places, if over 0.12 eV/Å is left on its top image, or if an atom jumps over 2.2 Å between images. In a larger cell BFGS relaxes each form and saddle to 0.01 eV/Å or for 110 steps, with a saddle kept from moving along its band. Any band still running 120 minutes into the search is stopped, and so is any relaxation at 180 minutes.", "Fixed settings of DFT's correction of a hop: it takes up to 10 quasi-Newton steps, which start from the potential's force constants and move no atom over 0.2 Å. They end once the next is predicted to change the energy by under 0.02 eV, or 0.06 after the last that is allowed, and that change is added. A saddle whose first forces reach 0.15 eV/Å (rms) is also tested by a step off it, if any step is left.", "The values leave out spin–orbit coupling.", "The remaining notes are on the crystal's structure and ground state.", "r²SCAN puts grey tin, the reference for Sn, about 0.1 eV per atom too far below white tin, the metal (against the real difference in Mehl et al., arXiv:2010.07168). So a metal's formation energy can be about 0.1 eV too high for each Sn atom, as our fit to measured intermetallics also finds, with a wide scatter. That changes its energy above the hull only where elemental Sn is a competing phase."], "values": {"barrier_in_all_three_directions_eV": 1.08, "hops_calculated_in_DFT": [{"between": "two Cu sites", "length_Å": 2.94, "direction": "along a", "saddle_above_the_lowest_form_eV": 1.08}], "neighbours_of_the_moving_atom": {"at_the_limiting_saddle": "3 Sn at 2.46 to 2.50 Å and 5 Cu at 2.64 to 2.79 Å", "nearest_other_atom_there": "Cu at 3.40 Å", "nearest_Sn_there_had_they_not_moved": "2.20 to 2.35 Å", "nearest_Sn_when_it_is_on_its_lattice_site": "4 at 2.74 Å"}, "size_correction_in_the_barrier_eV": -0.01, "by_the_learned_potential_alone": {"barrier_in_all_three_directions_eV": 1.1, "energies_along_the_limiting_hop_without_size_correction_eV": [0.0, 0.29, 0.84, 1.1, 0.85, 0.3, 0.01], "limiting_hop_bows_by_Å": 0.2}}, "structure": {"cell": {"a": 5.512, "c": 4.27}, "sites": [["Cu", "6h", 0.8446, 0.6892, 0.25], ["Sn", "2c", "1/3", "2/3", 0.25]], "relaxed_in": "r²SCAN", "starting_structure": "a calculated one from the Materials Project"}, "ground_state": {"method": "r²SCAN", "program": "dft", "energy_above_hull_meV_per_atom": 26, "magnetic_order": "none"}, "notes_on_the_results": {"notes": ["For the vacancy and the saddle, DFT's energy is that of a structure which the potential relaxed and DFT didn't, since DFT's forces on it were already small. The path also needs 1 other kind of hop, with a lower saddle, which this calculation left to the potential. Only hops between Cu's own sites were tried, though in an alloy a path through another element's may be lower.", "On the potential's vacancy and saddle, r²SCAN found forces of 0.04 eV/Å (rms), for which the change from relaxing, under 0.02 eV, was only estimated.", "Of 5 candidate hops, the potential has a finished band for 4. With no correction for the cell's size, it has the limiting hop's top at 1.10 eV. The lowest hops that this calculation left to the potential are one of 2.57 Å along a, with its top at 0.10 eV; one of 2.60 Å, at 0.52 eV; one of 3.66 Å, at 1.55 eV. Those with no finished band include one of 3.93 Å, whose roughly relaxed middle lies at 2.63 eV.", "The easiest path, which crosses the crystal along c, takes 0.52 eV, by a calculation that rests partly on structures which only the potential relaxed.", "In the supercell the potential has 0.52 eV for the saddle that limits its own easiest path, and on the same structures, with no atom moved, a second potential, PET-OMat, has 0.52 eV."]}, "run_times": {"this_property": ["The learned potential PET-MAD, relaxations and nudged elastic bands for a vacancy's hops, then single points of the smaller cell in PET-OMat (47 atoms, at least 4 paths, minima and saddles relaxed again with 287 atoms): 2.3 min on 16 vCPUs (AMD EPYC).", "The learned potential PET-MAD, finite-difference Hessian to precondition DFT's steps, 2 runs (47 atoms): 34 to 35 s each on 4 vCPUs (Intel Xeon).", "r²SCAN single point, 2 runs (47 atoms, 108 k-points): 1.7 to 2.1 min each on 16 vCPUs (AMD EPYC).", "Together these used 1.7 vCPU-hours."]}}